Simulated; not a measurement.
{"formula": "K3PdH5", "space_group": "P4/mbm", "property": "elastic stiffness", "method": {"name": "r²SCAN, from the stresses under strains of about 1% with the atoms relaxed, at 0 K", "program": "dft", "known_error": "In our tests of r²SCAN on semiconductors and insulators without moments, the bulk modulus was typically 6% from the measured one (167 crystals), and the shear modulus 4%, mostly too high (57)."}, "notes": ["The constants are the independent ones, in Voigt's notation, with x along a and y in the plane of a and b.", "The first three moduli are a polycrystal's, as Hill's means of Reuss's and Voigt's bounds, and they give the sound speeds and the Debye temperature. The hydrostatic bulk modulus is a single crystal's, in the limit of zero pressure. The minimum conductivity is Cahill's estimate of what vibrations alone would carry in the same solid fully disordered, at high temperature, and isn't the crystal's.", "An elastically stable crystal can still have unstable vibrations.", "The remaining notes are on the crystal's structure and ground state.", "The gap in r²SCAN is typically 20 to 30% too narrow, by our tests."], "values": {"bulk_modulus_GPa": 18.8, "shear_modulus_GPa": 10.3, "young_modulus_GPa": 26.0, "poisson_ratio": 0.27, "elastically_stable": true, "elastic_constants_GPa": {"C11": 30.2, "C12": 10.7, "C13": 12.2, "C33": 40.0, "C44": 8.2, "C66": 14.6}, "density_g_per_cm3": 2.43, "hydrostatic_bulk_modulus_GPa": 18.6, "bulk_modulus_bounds_GPa": [18.6, 19.0], "shear_modulus_bounds_GPa": [9.9, 10.6], "universal_anisotropy_index": 0.33, "bulk_over_shear_modulus": 1.83, "young_moduli_along_x_y_z_GPa": [24.6, 24.6, 32.7], "linear_compressibilities_along_x_y_z_per_TPa": [20.8, 20.8, 12.3], "longitudinal_sound_speed_km_per_s": 3.65, "transverse_sound_speed_km_per_s": 2.05, "mean_sound_speed_km_per_s": 2.28, "debye_temperature_K": 263, "minimum_lattice_thermal_conductivity_W_per_m_K": 0.64}, "structure": {"cell": {"a": 7.347, "c": 5.788}, "sites": [["K", "2a", 0, 0, 0], ["K", "4h", 0.1833, 0.6833, 0.5], ["Pd", "2d", 0, 0.5, 0], ["H", "2b", 0, 0, 0.5], ["H", "8k", 0.3869, 0.8869, 0.1987]], "relaxed_in": "r²SCAN", "starting_structure": "a measured one, of the deuterated compound, from the Crystallography Open Database"}, "ground_state": {"method": "r²SCAN", "program": "dft", "energy_above_hull_meV_per_atom": 0, "magnetic_order": "none"}, "run_times": {"this_property": ["r²SCAN relaxation in a fixed cell for the elastic constants, 4 runs (18 atoms, 54 k-points): from 8 s (3 steps) to 14 s (4 steps) on 16 vCPUs (AMD EPYC), summing to 43 s.", "r²SCAN relaxation in a fixed cell for the elastic constants (18 atoms, 54 k-points, 2 steps): 18 s on 4 vCPUs (AMD EPYC).", "Together these used 13 vCPU-minutes."]}}